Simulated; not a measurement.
{"formula": "Ti2GaC", "space_group": "P6_3/mmc", "property": "phonon spectrum", "method": {"name": "harmonic phonons by finite displacements in r²SCAN", "program": "The DFT code for the forces and phonopy 4.13 for the interpolation, with our own scripts for the force constants and sums", "known_error": "In our tests on crystals that r²SCAN makes metals without moments, the entropy at 298 K was typically 2% from the measured one and at worst 13% too low (13 crystals), the highest optical frequency at Γ, without any longitudinal shift, typically 4% and at worst 14% (14), and the zone's boundary wasn't tested."}, "notes": ["The force constants are from frozen waves at 8 distinct wavevectors, on a superlattice that is at least 12 Å across.", "The electrons are smeared by 0.15 eV, which weakens any anomaly that comes from the Fermi surface.", "The sums over the modes are given whether or not the crystal survives to each temperature, and leave out anharmonicity, thermal expansion and the electrons' part.", "The k-points can move a metal's low modes far: in our tests a denser mesh raised one by half in one metal, and made a large imaginary one real in another.", "An instability that the Fermi surface causes between the calculated wavevectors could be missed, as could a weak one to a uniform strain.", "The Debye temperature is that of a Debye spectrum with the same mean frequency, and can lie far from the usual one, which rests on the sound waves.", "The dispersion's lines are in the reciprocal axes of the conventional cell, and run from Γ up to the wave that doubles the primitive cell. A point with * is interpolated, which is least sure for the lowest branches, and can make a real mode imaginary."], "structure": {"cell": {"a": 3.068, "c": 13.356}, "sites": [["Ti", "4f", "1/3", "2/3", 0.5855], ["Ga", "2c", "1/3", "2/3", 0.25], ["C", "2a", 0, 0, 0]], "relaxed_in": "r²SCAN", "starting_structure": "a calculated one from the Materials Project"}, "values": {"has_imaginary_modes": false, "highest_frequency_cm-1": 680, "optical_frequencies_at_gamma_cm-1": [95, 95, 98, 98, 126, 126, 156, 175, 242, 262, 262, 265, 265, 368, 389, 595, 608, 647, 647, 647, 647], "frequencies_at_zone_boundary_cm-1": {"A": [55, 55, 55, 55, 89, 89, 120, 120, 120, 120, 221, 221, 264, 264, 264, 264, 380, 380, 602, 602, 647, 647, 647, 647], "M": [80, 80, 103, 106, 176, 184, 248, 264, 264, 267, 267, 268, 276, 281, 321, 326, 361, 369, 568, 571, 648, 650, 678, 679], "L": [80, 80, 104, 104, 180, 180, 256, 256, 265, 265, 267, 267, 280, 280, 323, 323, 365, 365, 570, 570, 649, 649, 679, 679]}, "dispersion_cm-1": {"(ζ, 0, 0)": {"ζ = 0": [0, 0, 0, 95, 95, 98, 98, 126, 126, 156, 175, 242, 262, 262, 265, 265, 368, 389, 595, 608, 647, 647, 647, 647], "ζ = 1/8*": [66, 71, 89, 94, 96, 128, 140, 146, 166, 168, 190, 231, 266, 268, 280, 285, 362, 382, 597, 606, 645, 646, 648, 649], "ζ = 1/4": [88, 93, 94, 116, 137, 171, 185, 188, 196, 222, 250, 255, 272, 274, 309, 312, 350, 367, 594, 595, 650, 650, 650, 650], "ζ = 3/8*": [84, 86, 100, 113, 172, 181, 229, 235, 238, 242, 274, 277, 280, 285, 323, 327, 352, 362, 578, 580, 650, 651, 667, 668], "ζ = 1/2": [80, 80, 103, 106, 176, 184, 248, 264, 264, 267, 267, 268, 276, 281, 321, 326, 361, 369, 568, 571, 648, 650, 678, 679]}, "(ζ, ζ, 0)": {"ζ = 0": [0, 0, 0, 95, 95, 98, 98, 126, 126, 156, 175, 242, 262, 262, 265, 265, 368, 389, 595, 608, 647, 647, 647, 647], "ζ = 1/6*": [85, 100, 103, 114, 153, 174, 200, 206, 212, 222, 264, 271, 282, 285, 312, 316, 347, 361, 590, 591, 653, 653, 653, 654], "ζ = 1/4": [93, 103, 111, 112, 180, 181, 241, 243, 260, 261, 277, 288, 308, 312, 316, 325, 348, 351, 573, 574, 660, 661, 672, 673], "ζ = 1/3*": [102, 102, 114, 116, 183, 183, 263, 266, 274, 274, 283, 283, 312, 312, 322, 322, 352, 353, 566, 568, 673, 673, 674, 674], "ζ = 1/2": [80, 80, 103, 106, 176, 184, 248, 264, 264, 267, 267, 268, 276, 281, 321, 326, 361, 369, 568, 571, 648, 650, 678, 679]}, "(0, 0, ζ)": {"ζ = 0": [0, 0, 0, 95, 95, 98, 98, 126, 126, 156, 175, 242, 262, 262, 265, 265, 368, 389, 595, 608, 647, 647, 647, 647], "ζ = 1/8*": [14, 14, 23, 88, 88, 104, 104, 126, 126, 145, 184, 241, 262, 262, 265, 265, 369, 388, 595, 608, 647, 647, 647, 647], "ζ = 1/4*": [28, 28, 45, 78, 78, 110, 110, 125, 125, 128, 197, 237, 262, 262, 265, 265, 372, 386, 597, 606, 647, 647, 647, 647], "ζ = 3/8*": [42, 42, 67, 67, 67, 109, 115, 115, 123, 123, 210, 230, 263, 263, 264, 264, 375, 383, 600, 605, 647, 647, 647, 647], "ζ = 1/2": [55, 55, 55, 55, 89, 89, 120, 120, 120, 120, 221, 221, 264, 264, 264, 264, 380, 380, 602, 602, 647, 647, 647, 647]}}, "density_of_states": {"bin_width_cm-1": 40, "percent_of_modes": [0, 1, 16, 3, 9, 7, 16, 11, 10, 3, 0, 0, 0, 0, 8, 1, 17]}, "mean_frequency_cm-1": 328, "mean_frequency_by_element_cm-1": {"Ti": 287, "Ga": 132, "C": 606}, "debye_temperature_of_the_mean_frequency_K": 629, "widest_gap_cm-1": 177, "branch_groups": [{"branches": 16, "range_cm-1": [0, 327], "kinetic_energy_percent": {"Ti": 60, "Ga": 37}}, {"branches": 2, "range_cm-1": [345, 389], "kinetic_energy_percent": {"Ti": 98}}, {"branches": 2, "range_cm-1": [566, 608], "kinetic_energy_percent": {"C": 92}}, {"branches": 4, "range_cm-1": [645, 680], "kinetic_energy_percent": {"C": 94}}], "zero_point_energy_meV_per_atom": 60.9, "vibrational_free_energy_meV_per_atom": {"50 K": 61, "100 K": 59, "200 K": 49, "298 K": 31, "600 K": -62, "1000 K": -240}, "vibrational_entropy_J_per_K_mol_atoms": {"50 K": 1.3, "100 K": 5.3, "200 K": 14.0, "298 K": 21.2, "600 K": 36.5, "1000 K": 48.7}, "isochoric_heat_capacity_J_per_K_mol_atoms": {"50 K": 3.2, "100 K": 8.9, "200 K": 16.2, "298 K": 19.8, "600 K": 23.4, "1000 K": 24.3}, "isochoric_specific_heat_at_298_K_J_per_g_K": 0.446, "mean_on_site_force_constant_N_per_m": {"Ti": 254, "Ga": 82, "C": 269}, "rms_displacement_along_one_axis_at_298_K_Å": {"Ti": 0.055, "Ga": 0.092, "C": 0.062}, "rms_displacement_along_one_axis_at_0_K_Å": {"Ti": 0.037, "Ga": 0.046, "C": 0.051}, "rms_displacement_by_axis_at_298_K_Å": {"Ti": {"c": 0.056, "perpendicular to c": 0.055}, "Ga": {"c": 0.062, "perpendicular to c": 0.104}, "C": {"c": 0.068, "perpendicular to c": 0.059}}}, "ground_state": {"method": "r²SCAN", "program": "dft", "energy_above_hull_meV_per_atom": 0, "magnetic_order": "none"}, "notes_on_the_results": {"notes": ["The zone's boundary is listed only where a wave doubles the cell. The softest mode there has 51% of its kinetic energy on Ti and 43% on Ga, and moves the atoms mostly perpendicular to c."]}, "run_times": {"this_property": ["r²SCAN single point (8 atoms, 1,024 k-points): 6 s on 4 vCPUs (AMD EPYC).", "r²SCAN single point, 32 runs: from 21 s (8 atoms, 1,024 k-points) to 5.0 min (32 atoms, 256 k-points) on 16 vCPUs, summing to 54 min.", "phonopy, phonon spectrum and thermal properties from given force constants (8 atoms): 1 s on 4 vCPUs (Intel Xeon).", "phonopy, phonon density of states from given force constants (8 atoms): 1 s on 4 vCPUs (Intel Xeon).", "phonopy, phonon dispersion from given force constants (8 atoms): 1 s on 4 vCPUs (Intel Xeon).", "Together these used 14 vCPU-hours."]}}